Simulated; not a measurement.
{"formula": "TiPt6Cu5", "space_group": "Cmmm", "property": "orbital make-up of the electronic states", "method": {"name": "r²SCAN, with Löwdin's projections of the states", "program": "our DFT code", "known_error": "In our tests on 61 crystals, our DFT code and VASP agreed within 0.05 eV on a centre and 1 point on a share nine times in ten, but another choice of orbitals often changes a share by 10 to 60% of itself, and typically moves a centre by 0.1 eV, or by 0.3 for an early metal's d and 0.7 for a metal's p."}, "notes": ["Our DFT code projects the states on free atoms' orbitals, made orthogonal by Löwdin's method, and our own script averages over energy, so counts and shares are approximate.", "A shell's centre is the mean energy of the middle 80% of its filled states, over all its element's atoms, and its marks are the means around their 10% and 90% points. Its count includes its share of the bonds, so a formally empty shell has one too.", "Energies are from the Fermi level, and states are counted down to −12 eV, or −17 for Ti 3d. A shell may have gaps between its marks, so its centre is a mean and needn't be a level. Weight in a distant band can pull a mark far out, and the centre too.", "Densities of states are of both spins, and are converged to about 5%, except beside narrow peaks and in dips. Those at the Fermi level are averaged over about 0.1 eV, so beside a steep edge they take in its tail.", "The rest of the states lies in shells that aren't named, such as most elements' outer s, or in no orbital, as between the atoms. Most metals' empty p shells aren't projected on, so their neighbours' counts and shares take in part of that weight.", "These states are calculated without spin–orbit coupling, which would split Pt 5d."], "values": {"filled_shells": {"Ti 3d": {"electrons_per_atom": 2.8, "centre_eV": -3.16, "lower_mark_eV": -5.7, "upper_mark_eV": -0.8}, "Pt 5d": {"electrons_per_atom": 9.1, "centre_eV": -3.41, "lower_mark_eV": -5.7, "upper_mark_eV": -1.0}, "Cu 3d": {"electrons_per_atom": 9.7, "centre_eV": -2.5, "lower_mark_eV": -4.4, "upper_mark_eV": -1.1}}, "states_at_the_fermi_level_per_eV_per_atom": 0.38, "mean_states_per_eV_per_atom_in_ranges_from_the_fermi_level": {"−1.5 to 0 eV": 1.18, "−0.3 to 0 eV": 0.45, "0 to 0.3 eV": 0.35, "0 to 1.5 eV": 0.45}, "shares_at_the_fermi_level_percent": {"Pt 5d": 42, "Cu 3d": 19, "Ti 3d": 9, "the rest": 30}, "states_at_the_fermi_level_per_eV_per_atom_of_its_element": {"Ti 3d": 0.43, "Pt 5d": 0.32, "Cu 3d": 0.17}}, "structure": {"cell": {"a": 3.904, "b": 11.707, "c": 7.206}, "sites": [["Ti", "2a", 0, 0, 0], ["Pt", "4l", 0, 0.5, 0.2439], ["Pt", "8n", 0, 0.1668, 0.2521], ["Cu", "2d", 0, 0, 0.5], ["Cu", "4i", 0, 0.3291, 0], ["Cu", "4j", 0, 0.3374, 0.5]], "relaxed_in": "r²SCAN", "starting_structure": "a calculated one from the Alexandria database"}, "ground_state": {"method": "r²SCAN", "program": "our DFT code", "energy_above_hull_meV_per_atom": 0, "magnetic_order": "none"}, "notes_on_the_results": {"notes": ["Within 1.5 eV of the Fermi level the density of states, per eV and atom and averaged over about 0.1 eV, is highest (1.95) at the lower end of that range. Within 1.5 eV of the Fermi level it is lowest (0.34) at +0.20 eV."]}, "run_times": {"this_property": ["Our DFT code, r²SCAN single point with density of states (12 atoms, 500 k-points, 2,916-point k-mesh for the density of states): 55 s on 16 vCPUs (AMD EPYC)."]}}